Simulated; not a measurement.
{"film": "amorphous In–Ga–Zn oxide (In:Ga:Zn = 2:3:1)", "defect": "an oxygen vacancy", "method": "Plane-wave PAW DFT in VASP 6.6.1, with the potentials In_d, Ga_d_GW, Zn, O and H, at 450 eV, in a periodic amorphous cell of about 72 metal atoms, made self-consistent at the one k-point (¼, ¼, ¼). Each run begins with a rough one in PBEsol, which in a charged cell gives a BRMIX warning, as it starts from neutral atoms. Every run is a single point at a structure that r²SCAN relaxed in our DFT code, in a cell that a learned potential had quenched. A defect's structure is a minimum from a search about one site. It needn't be the lowest there, nor its charge the stable one. The cell has one defect for about 100 O, and a uniform background cancels any charge. Its O are matched to the perfect film's by the least movement, which also names any vacant site, and a distance from the defect is from the nearest of that site and its H. The O K edge is the absorption of X-rays by one O's 1s electron, in the dipole approximation, as the mean of three polarisations. The cell is made self-consistent, without spin, with a whole 1s electron or half of one taken from that O and from the cell, in the meta-GGA r²SCAN or LAK. With that density held, the empty levels are found at four special k-points. A line's energy is its level, plus the cost in total energy of the whole hole in the same functional, plus one constant for each method, which puts crystalline ZnO's highest peak at 537.6 eV, the median of seven published spectra, which span 1.1 eV. Lines are Gaussians, 1 eV wide at half height, and there are no vibrations or excitations of a second electron. Everything is for 528 to 548 eV. The edge is where the cross-section first reaches 0.25 Mb, the mean energy is weighted by it, and a peak is a maximum that stands out by 3% of the highest. An initial-state shift is the depth of r²SCAN's 1s level with no hole, less the mean in the perfect cell. For that, the levels of the half of the atoms that lie furthest from the defect are aligned with the perfect cell's. The O is the hydroxyl's, or at a vacancy the one within 4 Å whose level the vacancy changes most, up or down. It's compared with the O at the same site of the perfect film. A film's spectrum would be the mean over all its O. In, Ga and Zn count as bonded to O within 2.65, 2.35 and 2.5 Å, and to H within 2.45, 2.2 and 2.25, and H to O within 1.3.", "film's_making": "The film is modelled by 8 cubic, periodic and stoichiometric cells of 174 atoms, with no surface and no hydrogen of their own. A learned potential cooled each from a melt, at 10 K/ps from 1,900 to 700 K, at no pressure. r²SCAN relaxed the cells to zero pressure, though a cube keeps a shear stress of about 1 GPa, and aged them: it put a vacancy (neutral, and +2) or a proton at each O, or a hydride beside each metal atom, relaxed, undid that and relaxed again, and kept any form that was over 0.04 eV lower with no O–O or metal–metal bond. A wider search can still find lower ones. A sputtered or ALD film isn't made so, and its structure may differ.", "known_errors": "At three sites in r²SCAN with a whole hole, a 3×3×3 mesh in place of the four k-points changed the cross-section by 1% on average, and moved the edge and peaks by at most 0.1 eV, though a faint peak can come or go. No larger cell was tried, and no second code has repeated a spectrum.", "lab_check": "Six measured peaks of crystalline β-Ga₂O₃, In₂O₃ and Mg(OH)₂ were compared with our nearest ones. On the scale that we had fixed beforehand, from the highest peaks of ZnO and MgO, r²SCAN's with a whole hole were 1.0 eV off on average, or 30% of the peaks' spacing, which misses our bar of 15%. That matched different peaks of MgO, so after seeing the spectra we set the scale here on ZnO alone. On it the miss is 0.5 eV (15%) with a whole hole in either functional, which is no fresh test. Half a hole does as well on the oxides, but gives no separate first peak in the hydroxide. The heights weren't checked, and we found no measured spectrum of a film like these or of a defect.", "series": "O K edges: oxygen vacancies in amorphous In–Ga–Zn oxide (In:Ga:Zn = 2:3:1)", "cell": {"name": "cell 6, site 147", "atoms_with_no_defect": "In24 Ga36 Zn12 O102", "side_Å": 13.13, "film's_density_g/cm³": 5.81}, "charge": "0", "metals_about_the_vacant_site_in_the_perfect_film": "InGa2", "atoms_within_4_Å_of_the_defect_or_described_below,_by_their_numbers_in_this_cell,_xyz_in_Å": "the vacant site: 0.00 0.00 0.00; Ga 29: 0.85 1.22 -0.08; In 2: 0.49 -1.37 -1.19; Ga 44: 0.63 -0.89 2.14; O 150: 1.01 -2.12 0.83; O 109: 1.48 0.77 1.93; O 172: 0.10 2.86 0.25; O 153: -2.48 1.20 1.15; O 93: -1.43 -2.60 -0.89; O 84: -0.97 -0.62 2.92; O 133: 2.60 -0.88 -1.62; O 104: -0.37 -0.82 -3.10; O 110: 2.70 1.81 -0.38; Ga 28: -1.17 0.79 -2.96; O 155: -0.12 2.20 -2.43; O 78: -2.80 0.16 -2.11; Ga 36: -2.91 -1.70 -1.58; Zn 68: -0.92 3.60 -1.25; Ga 32: -2.39 0.87 2.99; Ga 56: -3.88 -0.08 0.91", "O": "atom 150", "is": "the most changed O within 4 Å", "neighbours_(and_how_many_O_each_metal_has)": "Ga at 1.84 Å (4 O), Ga at 1.91 Å (5 O), In at 2.22 Å (5 O)", "from_the_defect_Å": 2.49, "in_the_perfect_film": "Ga at 1.88 Å (5 O), Ga at 1.89 Å (5 O), In at 2.21 Å (6 O)", "moved_from_there_Å": 0.22, "initial-state_shift_in_r²SCAN_eV": -0.14, "of_which_the_change_from_the_perfect_film_eV": 0.35, "absorption_in_the_perfect_film": {"cross-section_in_Mb_at_every_0.5_eV_from_528_eV": {"r²SCAN, whole hole": "0.00 0.00 0.00 0.00 0.00 0.01 0.03 0.09 0.19 0.35 0.66 1.10 1.29 1.15 0.88 0.75 0.68 0.60 0.60 0.62 0.59 0.57 0.56 0.57 0.64 0.69 0.65 0.56 0.47 0.41 0.39 0.35 0.34 0.37 0.39 0.37 0.36 0.38 0.37 0.39 0.43", "r²SCAN, half a hole": "0.00 0.00 0.00 0.00 0.01 0.02 0.06 0.12 0.19 0.29 0.50 0.78 1.14 1.34 1.16 0.95 0.80 0.75 0.79 0.77 0.73 0.71 0.68 0.67 0.71 0.80 0.80 0.71 0.62 0.56 0.49 0.43 0.43 0.45 0.45 0.43 0.44 0.42 0.43 0.47 0.47", "LAK, whole hole": "0.00 0.00 0.00 0.00 0.00 0.01 0.03 0.09 0.20 0.36 0.68 1.08 1.22 1.08 0.86 0.74 0.68 0.62 0.61 0.60 0.56 0.54 0.53 0.54 0.61 0.67 0.63 0.55 0.46 0.41 0.39 0.36 0.34 0.37 0.38 0.36 0.35 0.37 0.35 0.37 0.42"}, "peaks_in_eV_(and_Mb)": {"r²SCAN, whole hole": "534.0 (1.29), 540.5 (0.70)", "r²SCAN, half a hole": "534.5 (1.34), 537.1 (0.79), 540.7 (0.81)", "LAK, whole hole": "533.9 (1.22), 540.5 (0.67)"}, "edge_eV": {"r²SCAN, whole hole": 532.22, "r²SCAN, half a hole": 532.34, "LAK, whole hole": 532.19}, "mean_energy_eV": {"r²SCAN, whole hole": 538.67, "r²SCAN, half a hole": 538.98, "LAK, whole hole": 538.66}}, "absorption_with_the_defect": {"cross-section_in_Mb_at_every_0.5_eV_from_528_eV": {"r²SCAN, whole hole": "0.00 0.00 0.00 0.00 0.00 0.01 0.04 0.12 0.26 0.44 0.77 1.10 1.07 0.92 0.80 0.79 0.82 0.76 0.63 0.59 0.60 0.64 0.71 0.72 0.63 0.55 0.50 0.49 0.44 0.38 0.37 0.39 0.38 0.37 0.39 0.37 0.33 0.32 0.33 0.33 0.34", "r²SCAN, half a hole": "0.00 0.00 0.00 0.00 0.01 0.03 0.08 0.16 0.24 0.37 0.64 0.89 1.04 1.06 0.98 0.95 0.96 0.87 0.78 0.75 0.73 0.80 0.89 0.87 0.76 0.68 0.68 0.64 0.56 0.50 0.49 0.47 0.45 0.46 0.45 0.41 0.39 0.38 0.37 0.39 0.39", "LAK, whole hole": "0.00 0.00 0.00 0.00 0.00 0.01 0.05 0.13 0.27 0.46 0.80 1.08 0.98 0.83 0.77 0.79 0.81 0.75 0.62 0.59 0.59 0.62 0.69 0.69 0.61 0.53 0.48 0.46 0.43 0.39 0.37 0.38 0.38 0.38 0.39 0.35 0.31 0.30 0.31 0.31 0.33"}, "peaks_in_eV_(and_Mb)": {"r²SCAN, whole hole": "533.7 (1.13), 536.0 (0.82), 539.3 (0.73)", "r²SCAN, half a hole": "534.3 (1.08), 539.1 (0.90)", "LAK, whole hole": "533.5 (1.08), 535.9 (0.81), 539.3 (0.71)"}, "edge_eV": {"r²SCAN, whole hole": 531.95, "r²SCAN, half a hole": 532.05, "LAK, whole hole": 531.94}, "mean_energy_eV": {"r²SCAN, whole hole": 538.5, "r²SCAN, half a hole": 538.79, "LAK, whole hole": 538.48}}, "change_from_the_perfect_film_eV": {"edge": {"r²SCAN, whole hole": -0.27, "r²SCAN, half a hole": -0.29, "LAK, whole hole": -0.25}, "mean energy": {"r²SCAN, whole hole": -0.18, "r²SCAN, half a hole": -0.19, "LAK, whole hole": -0.18}}, "run_times": ["r²SCAN ground state, with core levels and field gradients, in VASP, 2 runs (173 to 174 atoms): 623 to 638 s each on 16 vCPUs (Intel Xeon).", "r²SCAN single point with a core hole, and its absorption at that density, in VASP, 2 runs (173 to 174 atoms): 2,092 to 2,959 s each on 16 vCPUs (Intel Xeon).", "r²SCAN single point with half a core hole, and its absorption at that density, in VASP, 2 runs (173 to 174 atoms): 1,876 to 2,378 s each on 16 vCPUs (AMD EPYC, Intel Xeon).", "LAK single point with a core hole, and its absorption at that density, in VASP, 2 runs (173 to 174 atoms): 1,908 to 2,517 s each on 16 vCPUs (AMD EPYC, Intel Xeon).", "LAK ground state, with core levels and field gradients, in VASP, 2 runs (173 to 174 atoms): 1,076 to 1,149 s each on 16 vCPUs (AMD EPYC, Intel Xeon)."]}